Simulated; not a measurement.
{"formula": "Ti2CoIr", "space_group": "P4/mmm", "property": "magnetic moments under pressure", "method": {"name": "r²SCAN, from cells of slightly less and more volume with the shape and atoms relaxed, at 0 K", "program": "dft", "known_error": "In our tests of r²SCAN on three strongly magnetic metals, the net moment's fall with pressure was within 12% of the measured one in two of them, but three times too small in YFe₂, and in 29 crystals whose d ln m/d ln V was 1 or more, another meta-GGA found no magnetic order in half, and typically differed by a factor of two in the rest."}, "notes": ["The values leave out spin–orbit coupling.", "The remaining notes are on the crystal's structure and ground state.", "r²SCAN puts the magnetic metals Cr, Fe and Co too low in energy beside many of their compounds, so one that has been made can seem unstable, most of all where that element is among its competing phases.", "r²SCAN can give a metal moments that are too large, or that the real one lacks, and can choose the wrong order."], "structure": {"cell": {"a": 4.353, "c": 3.012}, "sites": [["Ti", "2e", 0, 0.5, 0.5], ["Co", "1a", 0, 0, 0], ["Ir", "1c", 0.5, 0.5, 0]], "relaxed_in": "r²SCAN", "starting_structure": "a calculated one from the Open Quantum Materials Database"}, "values": {"log_moment_slope_with_log_volume": 0.77, "hydrostatic_bulk_modulus_GPa": 201}, "ground_state": {"method": "r²SCAN", "program": "dft", "energy_above_hull_meV_per_atom": 14, "magnetic_order": "ferromagnetic"}, "notes_on_the_results": {"notes": ["With 2% less and more volume (steps of 0.02 in ln V), and the shape and atoms relaxed, in the same magnetic order, the pressure changes by +4.20 and −3.86 GPa, which is a bulk modulus of 201 GPa. Each 1% of volume changes a by 0.36% and c by 0.28%.", "The integral of the spin density's size, which is 0.53 μB per atom, changes by −1.56% when squeezed and by +1.52% when stretched, so d ln m/d ln V is 0.77. The net moment changes by −0.020 and +0.017 μB per formula unit.", "The remaining notes are on the crystal's structure and ground state.", "The crystal lies 14 meV per atom above another structure of this formula, one from the Materials Project in space group Fm-3m."]}, "run_times": {"this_property": ["r²SCAN relaxation in a fixed cell, 7 runs (4 atoms, 3,630 k-points, spin-polarised, 1 step): 9 to 19 s each on 16 vCPUs (Intel Xeon), summing to 96 s."]}}